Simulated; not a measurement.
{"fragment": "NH2", "formula": "H2N", "face": "Mo(111)", "about": "Part of a network of reactions for the thermal atomic layer deposition of Mo on itself. The slab was cut from the crystal at rev-vdW-DF2's lattice (a = 3.149 Å), and is 9.7 Å thick, with its lowest 50% of atoms held. In rev-vdW-DF2 its surface energy is 8% above that of the lowest face that was tried, (110). In rev-vdW-DF2's tests of this slab with Cl, CO and an adatom, a finer k-mesh than the energies' moved an energy of adsorption by up to 0.03 eV (1.5%), a wider cell (where the site was the same) by 0.010 eV (0.6%), and more held layers by 0.06 eV (3.7%), where the percentages are of those energies' mean size.", "method": "Plane-wave PAW DFT. rev-vdW-DF2 made the structures and vibrations, from starts that learned potentials proposed, and r²SCAN+rVV10, optB88-vdW and RPBE are single points on those structures. optB88-vdW is close kin to rev-vdW-DF2, so their agreement shows little, and RPBE has no dispersion, so it binds large fragments too weakly. A star marks what is adsorbed. Each fragment is alone in its cell on a clean face, where a film that grows is crowded and rough. Energies are electronic, with no zero-point energy unless they say so. The slab is Mo84, with its lowest 42 atoms held, in a cell of 1.20 nm² by 25 Å, with a dipole correction. Its k-mesh is 2×2 shifted for structures and 3×3 shifted for energies, which are extrapolated from a Gaussian smearing of 0.2 eV. Each energy had a search for lower electronic states. rev-vdW-DF2's also tested for a magnet, and the other methods have spin only where it found one. Free molecules and solids were relaxed in rev-vdW-DF2 too, in cells and meshes of their own, and each method has one cutoff for them and the slab. Atoms count as bonded within 1.22 times the sum of their covalent radii plus 0.1 Å, and hollows of different stacking aren't told apart. Wavenumbers are with the slab held still, so by the reduced mass the stretch of a bond to one of its atoms is too low, by up to about half where that atom is much the lighter.", "search": "The learned potential PET-MAD relaxed 32 starts, which were made by docking it at random sites. It then tried 16 changes to the lowest. Another learned potential relaxed 96 more starts. DFT relaxed 3 of the proposed structures.", "known_errors": ["Against 9 binding energies of H, O and small molecules on Ru, Rh and Ir, derived from measurements, the mean absolute error was 0.33 eV (29% of the mean size) in rev-vdW-DF2, 0.49 (43%) in r²SCAN+rVV10, 0.33 (29%) in optB88-vdW and 0.29 (25%) in RPBE. In rev-vdW-DF2, all of them were too strong. RPBE's error is mostly that of NH₃ and two alkanes, which it binds too weakly or not at all. In rev-vdW-DF2, 7 differences between them of over 0.2 eV (0.61 on average) were 25% off, and 100% had the right sign. So rev-vdW-DF2 missed our pass mark (0.2 eV and 25%, with differences under 50% off and 85% right in sign). Trends between faces are barely tested. No measured case had a halogen, a precursor or a large ligand, or was on Mo or a compound.", "A random 75 early fragments were searched again, about three times as hard and from another seed. In rev-vdW-DF2 that found a state over 0.1 eV lower (3% of a mean formation energy) in 6 of them, by at most 0.8 eV. The larger ones among them had had about 50 to 65 starts on PET-MAD, where later ones have 112."], "formation_energy_eV": {"reaction": "NH3(g) → NH2* + 0.5 H2(g)", "rev-vdW-DF2": -1.22, "r²SCAN+rVV10": -1.33, "optB88-vdW": -1.25, "RPBE": -0.76, "range": "0.57 eV, 50% of their mean size (0.11 eV without RPBE)", "signs": "agree"}, "in_rev-vdW-DF2": {"bonded": "N to 2 Mo", "bonds_to_the_slab_Å": {"N1–Mo(s)": [2.15, 2.21]}, "own_bonds_Å": {"N1–H2": 1.02, "N1–H3": 1.02}, "bader_charge_e": -0.52, "bader_charges_e": {"N1": -1.21, "H2": 0.34, "H3": 0.34}, "work_function_eV": {"clean": 4.27, "with_it": 4.0}, "d_band_centre_of_the_bonded_atoms_when_clean_eV": -0.15, "largest_move_of_a_slab_atom_Å": 0.09, "wavenumbers_cm-1": "76 292 458 536 661 675 1473 3336 3417", "structure_Å": "N1 0.00 0.00 1.40; H2 -0.82 -0.13 2.00; H3 0.75 0.39 1.97; Mo(s) -0.32 0.83 -0.63; Mo(s) 0.53 -1.61 0.07"}, "run_times": ["a search for a fragment's poses with the learned potential PET-MAD (87 atoms): 112 s on 16 vCPUs (Intel Xeon).", "relaxations with a learned potential, and not DFT (87 atoms): 10 s on one shared H100.", "rev-vdW-DF2 relaxation of a slab, 4 runs (84 to 87 atoms): 71 to 144 s each on 16 vCPUs (AMD EPYC, Intel Xeon).", "rev-vdW-DF2 single point on a slab, with a search for lower electronic states, 3 runs (84 to 87 atoms): 55 to 1,071 s each on 16 vCPUs (AMD EPYC, Intel Xeon).", "r²SCAN+rVV10 single point on a slab, with a search for lower electronic states, 2 runs (84 to 87 atoms): 183 to 198 s each on 16 vCPUs (AMD EPYC).", "optB88-vdW single point on a slab, with a search for lower electronic states, 2 runs (84 to 87 atoms): 81 to 84 s each on 16 vCPUs (AMD EPYC, Intel Xeon).", "RPBE single point on a slab, with a search for lower electronic states, 2 runs (84 to 87 atoms): 168 to 191 s each on 16 vCPUs (Intel Xeon).", "rev-vdW-DF2 force constants of an adsorbate by finite differences in the DFT code (87 atoms): 871 s on 16 vCPUs (Intel Xeon)."]}